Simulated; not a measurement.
{"formula": "C6H7ClN2O2", "space_group": "P-1", "property": "electric field gradients and quadrupole couplings", "method": {"name": "r²SCAN+rVV10", "program": "dft", "known_error": "In our tests on 74 crystals, 83 quadrupole couplings of various elements lay typically 10% from the measured ones, and within 25% four times in five, though small ones can be far off."}, "notes": ["The gradients are for atoms at rest. Vzz is the tensor's principal value of largest size. A coupling is the size of eQVzz/h, for the isotope's tabulated quadrupole moment Q (Stone, IAEA, INDC(NDS)-0833, 2021). A site's number counts its element's sites in the structure's order.", "Our tests had no ²H, and no ¹⁴N in a molecule. Where water or a CH₃, NH₃ or NH₄ group turns, a measured coupling is an average, and can be far smaller.", "The remaining notes are on the crystal's structure and ground state.", "In a crystal of molecules, the gap in r²SCAN+rVV10 was typically 35 to 45% narrower than by G₀W₀ in our tests."], "caution": "Some of these results are doubtful; see the notes after them.", "structure": {"cell": {"a": 6.831, "b": 6.682, "c": 8.981, "alpha": 102.81, "beta": 90.67, "gamma": 112.65}, "sites": [["C", "2i", 0.0013, 0.2651, 0.3188], ["C", "2i", 0.0549, 0.73, 0.8264], ["C", "2i", 0.0848, 0.2639, 0.0595], ["C", "2i", 0.1975, 0.2535, 0.3556], ["C", "2i", 0.2593, 0.2478, 0.5116], ["C", "2i", 0.328, 0.2453, 0.2414], ["H", "2i", 0.1036, 0.735, 0.1152], ["H", "2i", 0.1045, 0.7313, 0.5924], ["H", "2i", 0.1397, 0.2615, 0.8328], ["H", "2i", 0.2044, 0.7229, 0.859], ["H", "2i", 0.3721, 0.2403, 0.0149], ["H", "2i", 0.4783, 0.2313, 0.2586], ["H", "2i", 0.4733, 0.2157, 0.6316], ["O", "2i", 0.1523, 0.2666, 0.6178], ["O", "2i", 0.4408, 0.2212, 0.5241], ["N", "2i", 0.0424, 0.2699, 0.9167], ["N", "2i", 0.2702, 0.2491, 0.0993], ["Cl", "2i", 0.4447, 0.7967, 0.1557]], "relaxed_in": "r²SCAN+rVV10", "starting_structure": "a measured one from the Crystallography Open Database"}, "values": {"sites": {"C1": {"Vzz_1e21_V_per_m2": 4.23, "asymmetry": 0.14}, "C2": {"Vzz_1e21_V_per_m2": 1.87, "asymmetry": 0.75}, "C3": {"Vzz_1e21_V_per_m2": -2.78, "asymmetry": 0.84}, "C4": {"Vzz_1e21_V_per_m2": 1.22, "asymmetry": 0.63}, "C5": {"Vzz_1e21_V_per_m2": 3.42, "asymmetry": 0.86}, "C6": {"Vzz_1e21_V_per_m2": -3.55, "asymmetry": 0.87}, "H1": {"Vzz_1e21_V_per_m2": 3.12, "asymmetry": 0.18, "isotope": "2H", "quadrupole_coupling_size_MHz": 0.215, "highest_NQR_line_MHz": 0.171}, "H2": {"Vzz_1e21_V_per_m2": 2.8, "asymmetry": 0.02, "isotope": "2H", "quadrupole_coupling_size_MHz": 0.194, "highest_NQR_line_MHz": 0.146}, "H3": {"Vzz_1e21_V_per_m2": 3.25, "asymmetry": 0.15, "isotope": "2H", "quadrupole_coupling_size_MHz": 0.225, "highest_NQR_line_MHz": 0.177}, "H4": {"Vzz_1e21_V_per_m2": 2.89, "asymmetry": 0.09, "isotope": "2H", "quadrupole_coupling_size_MHz": 0.2, "highest_NQR_line_MHz": 0.154}, "H5": {"Vzz_1e21_V_per_m2": 2.42, "asymmetry": 0.22, "isotope": "2H", "quadrupole_coupling_size_MHz": 0.167, "highest_NQR_line_MHz": 0.135}, "H6": {"Vzz_1e21_V_per_m2": 2.84, "asymmetry": 0.09, "isotope": "2H", "quadrupole_coupling_size_MHz": 0.196, "highest_NQR_line_MHz": 0.151}, "H7": {"Vzz_1e21_V_per_m2": 2.85, "asymmetry": 0.12, "isotope": "2H", "quadrupole_coupling_size_MHz": 0.197, "highest_NQR_line_MHz": 0.154}, "O1": {"Vzz_1e21_V_per_m2": -14.2, "asymmetry": 0.17, "isotope": "17O", "quadrupole_coupling_size_MHz": 8.79, "highest_NQR_line_MHz": 2.62}, "O2": {"Vzz_1e21_V_per_m2": 13.0, "asymmetry": 0.32, "isotope": "17O", "quadrupole_coupling_size_MHz": 8.04, "highest_NQR_line_MHz": 2.37}, "N1": {"Vzz_1e21_V_per_m2": -6.66, "asymmetry": 0.44, "isotope": "14N", "quadrupole_coupling_size_MHz": 3.29, "highest_NQR_line_MHz": 2.83}, "N2": {"Vzz_1e21_V_per_m2": -3.66, "asymmetry": 0.96, "isotope": "14N", "quadrupole_coupling_size_MHz": 1.81, "highest_NQR_line_MHz": 1.79}, "Cl": {"Vzz_1e21_V_per_m2": -4.1, "asymmetry": 0.58, "Vzz_axis": "at 85° to the line to its nearest atom, an H", "isotope": "35Cl", "quadrupole_coupling_size_MHz": 8.09, "highest_NQR_line_MHz": 4.27}}}, "ground_state": {"method": "r²SCAN+rVV10", "program": "dft", "energy_above_hull_meV_per_atom": 160, "magnetic_order": "none"}, "notes_on_the_results": {"notes": ["By Löwdin's projections, Cl's p orbital along the axis of Vzz holds 1.96 electrons, and the two across it 1.86 each on average. These counts move charge from anions to cations, so they compare only between sites with like neighbours, and to about 0.03 electron. In our tests an imbalance of under 0.2 electron followed the gradient poorly.", "Where the asymmetry is near 1, Vzz's sign and axis say little."]}, "run_times": {"this_property": ["r²SCAN+rVV10 single point with electric field gradients (36 atoms, 120 k-points): 18 s on 16 vCPUs (AMD EPYC).", "r²SCAN+rVV10 single point (36 atoms, 120 k-points): 24 s on 16 vCPUs (AMD EPYC).", "Together these used 11 vCPU-minutes."]}}